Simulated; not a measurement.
{"formula": "CaLaRu6B4", "space_group": "Pmmm", "property": "plasma frequency and Fermi velocity", "method": {"name": "r²SCAN", "program": "The DFT code and BoltzTraP2 26.3.1", "known_error": "In our tests on 28 metals, its plasma frequencies missed the measured ones by 13% in the median and were mostly too high, most of all in the magnets Fe and FeSn, at 1.7 and 2.6 times the measured."}, "notes": ["BoltzTraP2 interpolated the bands from 5690 irreducible k-points. The sums over the Fermi surface are at 300 K, without spin–orbit coupling. The plasma frequency is Drude's, unscreened. All electrons are taken to have one mean free path λ, which isn't calculated. Correlations that make electrons heavier are left out.", "These are the figures of the magnetic order that is given, and can change much with that order."], "caution": "The crystal's structure or ground state is in some doubt; see the notes after the results.", "values": {"plasma_frequency_eV": 3.82, "rms_fermi_velocity_1e5_m_per_s": 3.38, "resistivity_times_mean_free_path_1e-16_ohm_m2": 13.1, "lowest_plasma_frequency_eV": 2.59, "highest_plasma_frequency_eV": 5.25, "resistivity_times_mean_free_path_along_best_axis_1e-16_ohm_m2": 7.81, "resistivity_times_mean_free_path_along_worst_axis_1e-16_ohm_m2": 23.9}, "structure": {"cell": {"a": 2.986, "b": 5.574, "c": 9.612}, "sites": [["Ca", "1a", 0, 0, 0], ["La", "1g", 0, 0.5, 0.5], ["Ru", "1d", 0.5, 0, 0.5], ["Ru", "1f", 0.5, 0.5, 0], ["Ru", "4v", 0.5, 0.244, 0.2447], ["B", "2q", 0, 0, 0.3334], ["B", "2r", 0, 0.5, 0.168]], "relaxed_in": "r²SCAN", "starting_structure": "a calculated one, made by putting other elements into a structure from the Materials Project or the Crystallography Open Database and relaxing it with the learned potential PET-OMat"}, "ground_state": {"method": "r²SCAN", "program": "dft", "energy_above_hull_meV_per_atom": 55, "magnetic_order": "antiferromagnetic", "kind_of_order_is_decided_in_this_method": false}, "notes_on_the_results": {"notes": ["The plasma frequency is 5.25 eV along a, 3.10 along b and 2.59 along c, with a root mean square of 3.82. On their own k-mesh, these sums have 0.65 states per eV and atom at the Fermi level.", "The resistivity times λ is 7.81 × 10⁻¹⁶ Ω m² along a, 17.1 along b and 23.9 along c, with a harmonic mean of 13.1.", "The remaining notes are on the crystal's structure and ground state.", "The magnetic order is undecided, since the lowest states are too close to rank with confidence. DFT often gives a metal weak moments that the real one lacks, so this one's may not be real.", "The ground state leaves out spin–orbit coupling, which is strong on Ru, and can change or remove the moments, and with them the order and any gap."]}, "run_times": {"this_property": ["r²SCAN single point with band energies, 35 runs (24 atoms, 288 k-points, spin-polarised): from 53 s (bands at 56 k-points) to 3.0 min (bands at 320 k-points) on 16 vCPUs (AMD EPYC), summing to 59 min.", "BoltzTraP2, band interpolation and Boltzmann transport, 5 runs (24 atoms, 36 bands): from 9 s (56 irreducible k-points) to 45 s (2,100 irreducible k-points) on 4 vCPUs (Intel Xeon), summing to 93 s.", "BoltzTraP2, band interpolation and Boltzmann transport (24 atoms, 36 bands, 5,690 irreducible k-points): 2.5 min on 32 vCPUs (AMD EPYC).", "Together these used 17 vCPU-hours."]}}